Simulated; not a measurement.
{"formula": "YCuW2O8", "space_group": "P-1", "property": "relaxed structure and formation energy", "method": {"name": "r²SCAN", "program": "dft", "known_error": "On oxides and halides in our tests, it missed measured formation enthalpies by 0.07 eV per atom and volumes by 1% on average. Its competing phases and elements may have used any of our builds. Put on one zero, their energies agreed within 0.13 meV per atom in nine of ten, but about one magnetic run in fifty ended in another state."}, "notes": ["A learned potential took the relaxation's first steps, and DFT finished it. No distortion of lower symmetry was looked for, except any that an order of spins or orbitals brings, so the crystal may be unstable against one.", "The values with spin–orbit coupling rest on a further run, with no atom moved. All the others leave it out.", "The hull is built from a list of measured and predicted phases of these elements, in the same method. Most of those were relaxed by a learned potential and then loosely by DFT, which in a few left the potential's cell as it was.", "In our tests the cohesive energies of 22 transition metals missed by 0.4 eV per atom on average, and a compound carries its elements' errors in proportion.", "A label such as O1 counts that element's sites, in the structure's order.", "A real form can lie above another if it is made at high pressure or temperature. DFT can also misrank two forms, as r²SCAN puts rutile above anatase, and hcp Co above bcc.", "r²SCAN binds monovalent Cu in oxides too weakly against divalent Cu and the metal, by about 0.1 eV for each Cu atom in our test against measurement. So it makes Cu₂O unstable against CuO and Cu, though the real one is stable.", "r²SCAN puts Cu's and Ag's filled d levels too high, so such a compound's gap is typically 0.8 to 1.5 eV too narrow, and can close."], "structure": {"cell": {"a": 4.999, "b": 6.013, "c": 6.038, "alpha": 109.62, "beta": 91.91, "gamma": 113.13}, "sites": [["Y", "1a", 0, 0, 0], ["Cu", "1f", 0.5, 0, 0.5], ["W", "2i", 0.2439, 0.4799, 0.6714], ["O", "2i", 0.007, 0.255, 0.7868], ["O", "2i", 0.0323, 0.6935, 0.6685], ["O", "2i", 0.457, 0.2958, 0.5242], ["O", "2i", 0.4906, 0.2662, 0.0717]], "relaxed_in": "r²SCAN", "before_relaxation": {"source": "a calculated one from the Materials Project", "space_group": "P-1", "cell": {"a": 5.15, "b": 6.06, "c": 6.184, "alpha": 108.65, "beta": 91.85, "gamma": 113.86}, "sites": [["Y", "1a", 0, 0, 0], ["Cu", "1f", 0.5, 0, 0.5], ["W", "2i", 0.2494, 0.4868, 0.6645], ["O", "2i", 0.0217, 0.2557, 0.786], ["O", "2i", 0.0273, 0.6924, 0.6695], ["O", "2i", 0.4626, 0.2967, 0.5255], ["O", "2i", 0.4844, 0.2621, 0.0814]]}}, "values": {"formation_energy_eV_per_atom": -2.458, "energy_above_hull_meV_per_atom": 21, "cohesive_energy_eV_per_atom": 6.35, "band_gap_eV": 1.33, "gap_is_direct": false, "least_direct_gap_eV": 1.51, "density_g_per_cm3": 6.97, "volume_Å3_per_atom": 12.86, "magnetic_order": "none", "formation_energy_with_spin_orbit_eV_per_atom": -2.448, "band_gap_with_spin_orbit_eV": 1.3, "least_direct_gap_with_spin_orbit_eV": 1.48, "dimensions_of_bonding": 3, "is_polar": false, "nearest_neighbours_Å": {"W–O": 1.77, "Cu–O": 1.83, "Y–O": 2.27}, "neighbours": {"Y": "6 O (2 at 2.27, 2 at 2.28 and 2 at 2.30 Å) [YO₆ octahedron, angles 78 to 102°]", "Cu": "6 O (2 at 1.83, 2 at 2.58 and 2 at 2.82 Å, the nearest two 180° apart) [2 more O at 3.29 Å]", "W": "6 O at 1.77 to 2.25 Å [WO₆ octahedron, uneven bonds, angles 72 to 104°]", "O1": "1 W at 1.77 Å, 1 Y at 2.30 Å and 1 Cu at 2.58 Å", "O2": "2 W at 1.96 and 2.11 Å, 1 Y at 2.28 Å and 1 Cu at 2.82 Å", "O3": "1 Cu at 1.83 Å and 2 W at 1.87 and 2.25 Å", "O4": "1 W at 1.78 Å and 1 Y at 2.27 Å"}, "shortest_distances_of_other_pairs_Å": {"W–W": 3.28, "Cu–W": 3.41, "Y–W": 3.75, "Y–Cu": 3.85}, "lowest_mixture_of_other_formulas": [{"formula": "Y5CuW8O32", "space_group": "C2", "share_of_atoms": 0.767, "formation_energy_eV_per_atom": -2.764, "structure_is_by_analogy": true}, {"formula": "WO3", "space_group": "Pbcn", "share_of_atoms": 0.133, "formation_energy_eV_per_atom": -2.313, "structure_is_from": "the Materials Project"}, {"formula": "CuO", "space_group": "C2/c", "share_of_atoms": 0.067, "formation_energy_eV_per_atom": -0.771, "structure_is_from": "the Materials Project"}, {"formula": "Cu", "share_of_atoms": 0.033}], "energy_above_that_mixture_meV_per_atom": 21}, "measured": ["Measured on YCuW2O8 (P1): volume 12.59 Å³/atom (diffraction)."], "notes_on_the_results": {"notes": ["Through its 6 O, Y shares corners with 4 Cu and 8 W. Through its 6 O, Cu shares edges with 4 W, and corners with 4 Y and 2 W. Through its 6 O, W shares edges with 2 Cu and 2 W, and corners with 4 Y and 1 Cu.", "The formation energy is relative to hcp Y (ferromagnetic in r²SCAN, unlike the real metal; the moments lower that metal by about 40 meV per Y atom), fcc Cu, bcc W and O₂ molecules.", "Another structure of this formula, a measured one (COD 2002699) in space group P2/c, lies 6 meV per atom below the crystal. That structure has a formation energy of −2.464 eV per atom and 12.2 Å³ per atom, and is listed with 24 atoms in its primitive cell. On its own mesh of k-points, that structure's gap is 1.2 eV in r²SCAN.", "The relaxed crystal is itself among the listed phases, one from the Materials Project, and the Materials Project or the COD lists a sample in its space group.", "No moments survive from a start with parallel spins.", "The band gap is indirect, from the zone-boundary point k = (0.5, −0.5, 0) to a point near k = (0.15, −0.5, 0.52). The least direct gap lies at the zone-boundary point k = (0, 0.5, −0.5). Here k is in the reciprocal axes of the conventional cell."]}, "run_times": {"relaxation_and_ground_state": ["r²SCAN single point, 2 runs (12 atoms): 8 s (48 k-points) and 12 s (64 k-points, spin-polarised) on 4 vCPUs (AMD EPYC).", "r²SCAN single point (12 atoms, 252 k-points): 8 s on 16 vCPUs (AMD EPYC).", "r²SCAN relaxation (12 atoms, 64 k-points, 6 steps): 10 s on 16 vCPUs (AMD EPYC).", "r²SCAN single point with band energies (12 atoms, 64 k-points, bands at 240 k-points): 8 s on 16 vCPUs (AMD EPYC).", "r²SCAN single point with band energies, 2 runs (12 atoms, 64 k-points): 11 s (bands at 45 k-points) and 15 s (bands at 74 k-points) on 4 vCPUs (AMD EPYC).", "r²SCAN+SOC single point with band energies (12 atoms, 48 k-points, bands at 14 k-points): 7 s on 16 vCPUs (AMD EPYC).", "Together these used 12 vCPU-minutes."]}}